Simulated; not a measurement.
{"formula": "Li4NiMoO6", "space_group": "C2", "property": "effective masses", "method": {"name": "r²SCAN+U without spin–orbit coupling or phonons, as the bare bands' conductivity masses, averaged over each edge's carriers at 300 K", "program": "The DFT code and BoltzTraP2 26.3.1", "known_error": "We have no test on magnets, whose masses depend strongly on the functional and the U."}, "notes": ["A carrier's mass is the harmonic mean over directions.", "The distance to the next band is the least at one k-point, among the states within 0.1 eV of the edge.", "A density-of-states mass is that of one band with both spins which would hold as many carriers.", "The moments are held in their order, which a real crystal may have lost at 300 K. Another order, even of nearly the same energy, can halve or double a heavy mass.", "These masses can depend strongly on the U, and with the same U two codes differed by a quarter in one of our tests. Real carriers in such a crystal may hop as small polarons, which are left out.", "Coordinates of k are in the reciprocal axes of the conventional cell.", "The remaining notes are on the crystal's structure and ground state.", "In our tests on oxides of divalent Mn or Ni, the gap in r²SCAN with a U was mostly too narrow, by up to 1.8 eV.", "r²SCAN+U can choose the wrong magnetic order, or give one to a crystal that really has none."], "caution": "The crystal's structure or ground state is in some doubt; see the notes after the results.", "structure": {"cell": {"a": 5.081, "b": 8.781, "c": 5.069, "beta": 109.78}, "sites": [["Li", "2a", 0, 0, 0], ["Li", "2a", 0, 0.3196, 0], ["Li", "2a", 0, 0.6686, 0], ["Li", "2b", 0, 0.162, 0.5], ["Ni", "2b", 0, 0.8292, 0.5], ["Mo", "2b", 0, 0.4955, 0.5], ["O", "4c", 0.2294, 0.6529, 0.7354], ["O", "4c", 0.2324, 0.4938, 0.2711], ["O", "4c", 0.2372, 0.3424, 0.7345]], "relaxed_in": "r²SCAN+U (U = 2.4 eV on Ni and 2.7 eV on Mo)", "starting_structure": "a calculated one from the Open Quantum Materials Database"}, "values": {"electron_mass_mₑ": 2.4, "electron_masses_by_direction_mₑ": {"at 4° from a": 1.9, "along b": 2.2, "at 4° from the normal to the ab plane": 3.7}, "electron_density_of_states_mass_mₑ": 2.4, "effective_density_of_conduction_states_at_300_K_per_cm3": 9.2e+19, "conduction_bottom_at": "zone-boundary point k = (0.5, 0.5, −0.5)", "distance_to_the_next_conduction_band_of_its_spin_eV": 0.21, "distance_to_the_conduction_bottom_of_the_other_spin_eV": 0.09, "hole_mass_mₑ": 2.7, "hole_masses_by_direction_mₑ": {"at 5° from [101]": 1.7, "along b": 2.6, "at 5° from [10−1]": 6.3}, "hole_density_of_states_mass_mₑ": 2.2, "effective_density_of_valence_states_at_300_K_per_cm3": 8.1e+19, "valence_top_at": "zone-boundary point k = (0, 1, 0)", "distance_to_the_next_valence_band_of_its_spin_eV": 0.1, "distance_to_the_valence_top_of_the_other_spin_eV": 0.49}, "ground_state": {"method": "r²SCAN+U", "program": "dft", "energy_above_hull_meV_per_atom": 37, "magnetic_order": "ferromagnetic", "kind_of_order_is_decided_in_this_method": false}, "notes_on_the_results": {"notes": ["The remaining notes are on the crystal's structure and ground state.", "The magnetic order is undecided, since the lowest states are too close to rank with confidence.", "The gap depends on the order: in r²SCAN+U and on the same k-points, another state, with opposed spins and no net moment, has a gap that is 0.19 eV wider."]}, "run_times": {"this_property": ["r²SCAN+U single point with band energies, 5 runs (12 atoms, 450 k-points, spin-polarised): from 9 s (bands at 26 k-points) to 20 s (bands at 320 k-points) on 16 vCPUs (AMD EPYC), summing to 81 s.", "BoltzTraP2, band interpolation and Boltzmann transport (12 atoms, 8 bands, 440 irreducible k-points): 12 s on 4 vCPUs (AMD EPYC).", "Together these used 22 vCPU-minutes."]}}